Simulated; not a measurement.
{"formula": "RbSbOSe", "space_group": "Cc", "property": "Mössbauer parameters", "of": {"nucleus": "121Sb"}, "method": {"name": "r²SCAN+rVV10", "program": "dft", "known_error": "In our tests its isomer shifts missed 16 measured ones by 0.5 mm/s on average, and its quadrupole couplings missed 83 measured ones of various elements, three of them Sb's, by 10% in the median."}, "notes": ["The parameters are for atoms at rest. Velocities are for the γ ray of 37.13 keV. The coupling is eQVzz, for the ground level's tabulated quadrupole moment Q of −543 mb (Stone, IAEA, INDC(NDS)-0833, 2021).", "The isomer shift is against InSb, from the density at the nucleus by a straight line that is fitted to the measured shifts of 16 sites. In our tests that line put InSb itself at +0.47 mm/s, and not at zero. How well it ranks similar crystals hasn't been tested.", "Spin–orbit coupling is left out, which can move the gradients at and beside Sb. In our tests it moved some heavy elements' by next to nothing, and Bi's in Bi₂Se₃ by over half.", "The remaining notes are on the crystal's structure and ground state.", "The gap in r²SCAN+rVV10 is typically 20 to 30% too narrow, by our tests.", "With spin–orbit coupling a gap in r²SCAN+rVV10 is usually too narrow, so it needn't be nearer the real one than the gap without."], "values": {"sites": {"Sb": {"isomer_shift_mm_per_s": -3.04, "quadrupole_coupling_mm_per_s": 14.04, "Vzz_1e21_V_per_m2": -32.0, "asymmetry": 0.32, "Vzz_axis": "at 63° to its shortest bond (to O)"}}}, "structure": {"cell": {"a": 7.435, "b": 11.333, "c": 5.871, "beta": 113.4}, "sites": [["Rb", "4a", 0, 0.1314, 0], ["Sb", "4a", 0.0398, 0.4361, 0.7442], ["O", "4a", 0.2148, 0.4969, 0.0907], ["Se", "4a", 0.3119, 0.1159, 0.6549]], "relaxed_in": "r²SCAN+rVV10", "starting_structure": "a calculated one from the Open Quantum Materials Database"}, "ground_state": {"method": "r²SCAN+rVV10", "program": "dft", "energy_above_hull_meV_per_atom": 39, "magnetic_order": "none"}, "notes_on_the_results": {"notes": ["By Löwdin's projections, Sb's valence shell holds 1.70 s and 2.25 p electrons, of which the p orbital along the axis of Vzz holds 1.00 electrons, and the two across it 0.63 each on average. These counts move charge from anions to cations, so they compare only between sites with like neighbours, and to about 0.03 electron. In our tests such counts followed large changes of a gradient, but not always those of about 10%. In a few test crystals an s electron was worth about −19 mm/s of shift, and a p electron +1."]}, "run_times": {"this_property": ["r²SCAN+rVV10 single point with electric field gradients (8 atoms, 180 k-points): 52 s on 4 vCPUs (Intel Xeon).", "r²SCAN+rVV10 single point (8 atoms, 180 k-points): 55 s on 4 vCPUs (Intel Xeon).", "Together these used 7.1 vCPU-minutes."]}}